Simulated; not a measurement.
{"formula": "LaNiBN", "space_group": "P4/nmm", "property": "Bader charges", "method": {"name": "r²SCAN, with Bader's analysis of the density", "program": "our DFT code", "known_error": "In our tests on over 100 crystals, our DFT code's and VASP's mean charges of an element differed by 0.01 e in the median, and by about 0.3 e at most, in perchlorates, where our DFT code's match a calculation with all the electrons."}, "notes": ["A Bader charge is not an oxidation state: in a salt it's usually smaller, and in an alloy it also counts how the atoms share the space.", "Our own script averages the atoms' charges, and gives any maximum of the density on a bond between two like atoms of a non-metal or metalloid to those atoms.", "Electrons between the atoms, as in an electride, count as an atom's unless the density has a maximum there."], "values": {"mean_charges_e": {"La": 1.68, "Ni": -0.17, "B": 0.52, "N": -2.03}, "mean_basin_volumes_Å3": {"La": 18.9, "Ni": 12.2, "B": 6.7, "N": 14.2}}, "structure": {"origin_choice": 2, "cell": {"a": 3.736, "c": 7.438}, "sites": [["La", "2c", 0.25, 0.25, 0.3232], ["Ni", "2a", 0.75, 0.25, 0], ["B", "2c", 0.25, 0.25, 0.8589], ["N", "2c", 0.25, 0.25, 0.6645]], "relaxed_in": "r²SCAN", "starting_structure": "a calculated one from the Materials Project"}, "ground_state": {"method": "r²SCAN", "program": "our DFT code", "energy_above_hull_meV_per_atom": 4, "magnetic_order": "none"}, "run_times": {"this_property": ["Our DFT code, r²SCAN single point with Bader charges (8 atoms, 968 k-points): 14 s on 4 vCPUs (AMD EPYC)."]}}